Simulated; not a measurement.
{"formula": "MgPt2O6", "space_group": "P-31m", "property": "magnetic ground state among collinear orders", "method": {"name": "r²SCAN", "program": "dft", "known_error": "On oxides and halides that come out as metals without a U in our tests, it told rightly whether a magnet has a net moment or is an antiferromagnet in 25 of 44, and gave moments to 32 of 38 that have no magnetic order. Its competing phases and elements may have used any of our builds. Put on one zero, their energies agreed within 0.13 meV per atom in nine of ten, but about one magnetic run in fifty ended in another state."}, "notes": ["The moments are spins alone, and a site's is that within a sphere whose radius is about 0.4 of its atom's shortest bond.", "The values with spin–orbit coupling rest on a further run, with no atom moved and the spins started along c. All the others leave it out.", "Without a U, r²SCAN can turn an insulating oxide or halide with moments into a metal.", "r²SCAN can give a metal moments that are too large, or that the real one lacks, and can choose the wrong order."], "caution": "Some of these results are doubtful; see the notes after them.", "values": {"magnetic_order": "ferromagnetic", "kind_of_order_is_decided_in_this_method": true, "net_moment_μB_per_formula_unit": 2.0, "magnetisation_T": 0.24, "site_moments_μB": {"Pt": 0.25, "O": 0.22}, "spin_polarisation_at_fermi_level_percent": -100, "whole_band_gap_of_the_insulating_spin_eV": 2.33, "with_spin_orbit": {"sizes_of_spin_moments_μB": {"Pt": 0.23, "O": 0.19}, "net_spin_moment_μB_per_formula_unit": 1.78}, "without_it_on_the_same_k_points": {"sizes_of_spin_moments_μB": {"Pt": 0.25, "O": 0.22}, "net_spin_moment_μB_per_formula_unit": 2.0}, "list_of_orders": [{"order": "parallel spins", "energy_meV_per_magnetic_atom": 0}, {"order": "spins opposed in none of the O–O pairs at 2.62 Å, half at 2.72 Å, none of the Pt–Pt pairs at 2.97 Å and none of the O–O pairs at 5.02 Å (0.2 μB on only half of the O)", "energy_meV_per_magnetic_atom": 38}, {"order": "spins opposed in none of the O–O pairs at 2.62 Å, none at 2.72 Å, 1/3 of the Pt–Pt pairs at 2.97 Å and half of the O–O pairs at 5.02 Å (0.2 μB on only 2/3 of the O)", "energy_meV_per_magnetic_atom": 42}]}, "structure": {"cell": {"a": 5.145, "c": 4.316}, "sites": [["Mg", "1a", 0, 0, 0], ["Pt", "2d", "1/3", "2/3", 0.5], ["O", "6k", 0.3473, 0, 0.2578]], "relaxed_in": "r²SCAN", "starting_structure": "a calculated one from the Alexandria database"}, "ground_state": {"method": "r²SCAN", "program": "dft", "energy_above_hull_meV_per_atom": 91}, "notes_on_the_results": {"notes": ["By their coarse meshes of k-points, the list's energies can be several meV off.", "The polarisation is averaged over about 0.1 eV, and is negative since it favours the minority spin.", "This is the lowest state found from ten collinear starts. The list's distances and energies, per Pt, are from rougher runs with fewer k-points, on the structure relaxed from parallel spins. With the two compared states relaxed and with the full k-points, the best other state (spins opposed in none of the O–O pairs at 2.62 Å, none at 2.72 Å, 1/3 of Pt–Pt at 2.97 Å and half of O–O at 5.02 Å) lies 39 meV per Pt higher. The list leaves out further states, from +44 up.", "The Pt ions lie on a symmetry axis and, by a rough count from the net moment, may have their d level partly filled, and no run started from a Jahn–Teller distortion that alternates from ion to ion. So r²SCAN could have missed a gap that needs such a distortion, or an order of the orbitals or charges.", "It is a half-metal, with its gap in the majority spin.", "Spin–orbit coupling takes the ground state's density of states at the Fermi level from 0.26 to 0.38 per eV per atom."]}}